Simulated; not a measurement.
{"formula": "BaMgAsF", "space_group": "P4/nmm", "property": "effective masses", "method": {"name": "r²SCAN without spin–orbit coupling or phonons, as the bare bands' conductivity masses, averaged over each edge's carriers at 300 K", "program": "The DFT code and BoltzTraP2 26.3.1", "known_error": "In our tests against HSE06 with spin–orbit coupling, r²SCAN's mean masses were 8% off for the electrons of 12 semiconductors and 13% off for the holes of nine, which were mostly too light."}, "notes": ["A carrier's mass is the harmonic mean over directions.", "The distance to the next band is the least at one k-point, among the states within 0.1 eV of the edge.", "Spin–orbit coupling splits a degenerate valence top, and can make the holes' density-of-states mass lighter.", "Values are capped at 50 mₑ. A heavier mass is only rough, and the interpolation's noise can make it far too light.", "The remaining notes are on the crystal's structure and ground state.", "The gap in r²SCAN is typically 20 to 30% too narrow, by our tests."], "structure": {"origin_choice": 2, "cell": {"a": 4.397, "c": 9.608}, "sites": [["Ba", "2c", 0.25, 0.25, 0.346], ["Mg", "2a", 0.75, 0.25, 0], ["As", "2c", 0.25, 0.25, 0.8401], ["F", "2b", 0.75, 0.25, 0.5]], "relaxed_in": "r²SCAN", "starting_structure": "a calculated one, made by putting other elements into a structure from the Materials Project or the Crystallography Open Database and relaxing it with the learned potential PET-OMat"}, "values": {"electron_mass_mₑ": 0.49, "electron_masses_by_direction_mₑ": {"in the ab plane": 0.41, "along c": 0.79}, "electron_density_of_states_mass_mₑ": 0.49, "effective_density_of_conduction_states_at_300_K_per_cm3": 8.6e+18, "conduction_bottom_at": "Γ", "distance_to_the_next_conduction_band_eV": 0.6, "hole_mass_mₑ": 0.8, "hole_masses_by_direction_mₑ": {"in the ab plane": 0.53, "along c": "over 50"}, "hole_density_of_states_mass_mₑ": 4.3, "effective_density_of_valence_states_at_300_K_per_cm3": 2.2e+20, "valence_top_at": "Γ", "distance_to_the_next_valence_band_eV": 0.0}, "ground_state": {"method": "r²SCAN", "program": "dft", "energy_above_hull_meV_per_atom": 0, "magnetic_order": "none"}, "notes_on_the_results": {"notes": ["Holes, whose edge lies at Γ: 0.53 mₑ in the ab plane and 96 along c, with a harmonic mean of 0.80. Their density-of-states mass, with all bands and valleys, is 4.26 mₑ. Two bands meet at the edge."]}, "run_times": {"this_property": ["r²SCAN single point with band energies, 3 runs (8 atoms, 64 k-points): from 6 s (bands at 1 k-point) to 19 s (bands at 134 k-points) on 4 vCPUs (AMD EPYC), summing to 36 s.", "r²SCAN single point with band energies, 4 runs (8 atoms, 64 k-points): from 7 s (bands at 249 k-points) to 10 s (bands at 252 k-points) on 16 vCPUs (AMD EPYC), summing to 32 s.", "BoltzTraP2, band interpolation and Boltzmann transport (8 atoms, 4 bands, 651 irreducible k-points): 15 s on 4 vCPUs (AMD EPYC).", "Together these used 12 vCPU-minutes."]}}